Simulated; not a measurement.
{"formula": "Y3GaS6", "space_group": "Cmc2_1", "property": "point defect", "of": {"defect": "Zr on Y's site", "site": ["Y", "4a", 0, 0.0984, 0]}, "method": {"name": "DD-RSH-CAM supercell at one k-point, with the atoms held where r²SCAN left them after a search in PBEsol, and corrected for its size", "program": "VASP 6.6.1, with our DFT code for the band gap and the permittivities, and pydefect 0.10.1 for the correction", "known_error": "Seventeen donors' levels were 0.19 eV from measured ones on average, but the six deeper than 0.1 eV were 0.4 off and the worst 1.7."}, "notes": ["VASP then ran DD-RSH-CAM on four of the defect's structures and on the perfect cell, with the atoms held. Those are the states that were stable in r²SCAN or might become so, with any other spin that lay lowest in PBEsol but that neither of the two could hold, and the hybrid hasn't tested any other charge. The valence-band top is the perfect cell's highest level, moved by r²SCAN's step from its k-point to the true top, and the gap of 3.5 eV is DD-RSH-CAM's by our DFT code. DD-RSH-CAM's share of exact exchange falls from 100% at short range to 17% at long range, which is the inverse of the crystal's electronic permittivity, and is half way between at 0.4 Å.", "Only the nearest neighbours are listed, so longer bonds may be left out.", "The remaining notes are on the crystal's structure and ground state.", "The gap in r²SCAN is typically 20 to 30% too narrow, by our tests."], "caution": "Some of these results are doubtful; see the notes after them.", "values": {"host_band_gap_eV": 3.54, "stable_charges": [1, 0, -1], "transition_levels": [{"charges": "+1/0", "above_valence_band_eV": 2.79, "below_conduction_band_eV": 0.75}, {"charges": "0/-1", "above_valence_band_eV": 2.96, "below_conduction_band_eV": 0.58}]}, "structure": {"cell": {"a": 10.694, "b": 13.287, "c": 6.451}, "sites": [["Y", "4a", 0, 0.0984, 0], ["Y", "8b", 0.185, 0.4002, 0.0875], ["Ga", "4a", 0, 0.2996, 0.6251], ["S", "4a", 0, 0.2832, 0.2758], ["S", "4a", 0, 0.459, 0.7691], ["S", "8b", 0.1626, 0.03, 0.2928], ["S", "8b", 0.1647, 0.2331, 0.8025]], "relaxed_in": "r²SCAN", "starting_structure": "a calculated one from the Materials Project"}, "ground_state": {"method": "r²SCAN", "program": "our DFT code", "energy_above_hull_meV_per_atom": 0, "magnetic_order": "none"}, "notes_on_the_results": {"notes": ["Charges from +1 to −1 were calculated, in a supercell of 60 atoms whose images lie 10.7 Å apart. There, at one mean-value k-point, away from Γ, VASP relaxed 13 defect structures with PBEsol, and then, with r²SCAN, the best at each charge that the defect held. A relaxation stops, often at its first step in the second functional, once it is predicted to gain under 4 meV more in the first or 8 meV in the second, and that gain is counted. One that runs out of steps may have up to 50 meV left. The size correction (after Kumagai and Oba) uses a static permittivity of 12.3 to 13.3 by axis. Of two sites it is on the one that is lowest at a charge of +1, by 0.27 eV in PBEsol. Its other charges were started only there, and on another site its levels may differ.", "As the Fermi level rises through the gap, the defect's charge goes from +1 to 0, then −1. (+1/0) lies 2.79 eV above the valence-band top and 0.75 eV below the conduction-band bottom. (0/−1) lies 2.96 eV above the valence-band top and 0.58 eV below the conduction-band bottom.", "Counting from the valence-band top, the study from r²SCAN's energies, in HSE06's gap of 3.1 eV, has (+1/0) at 2.44 eV; (0/−1) at 2.63 eV. That puts (+1/0) 0.66 eV and (0/−1) 0.47 eV below HSE06's conduction-band bottom. That study's energy at a charge of 0 isn't plain r²SCAN's, whose self-interaction tends to spread a carrier. The trapped electron's energy is taken from its orbital, as calculated in the same structure without that carrier.", "At a charge of +1, it has 7 S at 2.58 to 3.01 Å, where Y had 7 S at 2.72 to 3.03 Å. At a charge of 0, with one unpaired electron and 78% of the atoms' spin on one Zr, it has 7 S at 2.64 to 3.11 Å, where Y had 7 S at 2.72 to 3.03 Å. At a charge of −1, it has 7 S at 2.51 to 3.02 Å, where Y had 7 S at 2.72 to 3.03 Å, and one Ga atom has moved 1.5 Å away from the defect's site.", "With self-interaction taken out, the study in r²SCAN traps an electron 0.66 eV from the conduction-band bottom, at a charge of 0. Methods can differ by half an eV or more on such a carrier, even on one structure.", "Where Zr has a partly filled d or f shell, its levels are less sure, since its structures and spins come from semilocal functionals, and a hybrid too can misplace such a shell. At a charge of −1 the extra electrons spread widely from each of the search's usual starting structures that settled in PBEsol, whose conduction band lies too low. So four distorted starting structures were relaxed again at a k-point where that band lies 0.27 eV higher. The lowest structure that kept those electrons localised was relaxed in r²SCAN at the usual k-point, and kept them there too.", "The charge 0 is stable by only 0.08 eV, which is within this method's error, so it may not be stable at all."]}, "run_times": {"this_property": ["Our DFT code, r²SCAN DFPT permittivity and Born charges with their ground state (20 atoms, 48 k-points, further k-points of its own for the field's response): 32 s on 16 vCPUs (AMD EPYC).", "Our DFT code, RPA@r²SCAN dielectric matrix at one q-point with its ground state (20 atoms, 2 k-points, 1,912 empty bands, 150 eV screening cutoff): 84 s on 16 vCPUs (AMD EPYC).", "Our DFT code, DD-RSH-CAM single point (20 atoms, 36 k-points): 1.8 min on 32 vCPUs (AMD EPYC).", "Our DFT code, DD-RSH-CAM's screened stand-in single point with band energies (20 atoms, 36 k-points, bands at 3 k-points): 2.5 min on 32 vCPUs (AMD EPYC).", "Our DFT code, r²SCAN single point (20 atoms, 24 k-points): 18 s on 4 vCPUs (AMD EPYC).", "Our DFT code, HSE06 single point with band energies (20 atoms, 36 k-points, bands at 3 k-points): 2.4 min on 32 vCPUs (AMD EPYC).", "Our DFT code, r²SCAN single point with band energies (20 atoms, 54 k-points, bands at 4 k-points): 39 s on 4 vCPUs (AMD EPYC).", "Our DFT code, r²SCAN DFPT Γ-point phonons, permittivity and Born charges with their ground state (20 atoms, 48 k-points, further k-points of its own for the field's response): 91 s on 16 vCPUs (AMD EPYC).", "pydefect, finite-size charge corrections, 21 runs: 1 to 4 s each on 4 vCPUs (AMD EPYC), summing to 49 s.", "Its runs, timed or not, include those on the perfect crystal, and the semilocal search for the defect's structures."]}}